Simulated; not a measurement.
{"formula": "FeNiRh", "space_group": "I4mm", "property": "orbital make-up of the electronic states", "method": {"name": "r²SCAN, with Löwdin's projections of the states", "program": "our DFT code", "known_error": "In our tests on 61 crystals, our DFT code and VASP agreed within 0.05 eV on a centre and 1 point on a share nine times in ten, but another choice of orbitals often changes a share by 10 to 60% of itself, and typically moves a centre by 0.1 eV, or by 0.3 for an early metal's d and 0.7 for a metal's p."}, "notes": ["Our DFT code projects the states on free atoms' orbitals, made orthogonal by Löwdin's method, and our own script averages over energy, so counts and shares are approximate.", "A shell's centre is the mean energy of the middle 80% of its filled states, over all its element's atoms, and its marks are the means around their 10% and 90% points. Its count includes its share of the bonds, so a formally empty shell has one too.", "Energies are from the Fermi level, and states are counted down to −12 eV. A shell may have gaps between its marks, so its centre is a mean and needn't be a level. Weight in a distant band can pull a mark far out, and the centre too.", "Densities of states are of both spins, and are converged to about 5%, except beside narrow peaks and in dips. Those at the Fermi level are averaged over about 0.1 eV, so beside a steep edge they take in its tail.", "The rest of the states lies in shells that aren't named, such as most elements' outer s, or in no orbital, as between the atoms. Most metals' empty p shells aren't projected on, so their neighbours' counts and shares take in part of that weight.", "The remaining notes are on the crystal's structure and ground state.", "r²SCAN puts the magnetic metals Cr, Fe and Co too low in energy beside many of their compounds, so one that has been made can seem unstable, most of all where that element is among its competing phases.", "r²SCAN can give a metal moments that are too large, or that the real one lacks, and can choose the wrong order."], "caution": "The crystal's structure or ground state is in some doubt; see the notes after the results.", "structure": {"cell": {"a": 2.905, "c": 8.872}, "sites": [["Fe", "2a", 0, 0, 0], ["Ni", "2a", 0, 0, 0.3521], ["Rh", "2a", 0, 0, 0.6663]], "relaxed_in": "r²SCAN", "starting_structure": "a calculated one from the Alexandria database"}, "values": {"filled_shells": {"Fe 3d": {"electrons_per_atom": 6.5, "centre_eV": -3.77, "lower_mark_eV": -5.6, "upper_mark_eV": -1.5}, "Ni 3d": {"electrons_per_atom": 8.8, "centre_eV": -2.55, "lower_mark_eV": -4.5, "upper_mark_eV": -0.8}, "Rh 4d": {"electrons_per_atom": 8.4, "centre_eV": -2.91, "lower_mark_eV": -5.2, "upper_mark_eV": -0.9}}, "states_at_the_fermi_level_per_eV_per_atom": 1.0, "mean_states_per_eV_per_atom_in_ranges_from_the_fermi_level": {"−1.5 to 0 eV": 1.04, "−0.3 to 0 eV": 0.57, "0 to 0.3 eV": 1.18, "0 to 1.5 eV": 0.99}, "shares_at_the_fermi_level_percent": {"Ni 3d": 52, "Rh 4d": 23, "Fe 3d": 15, "the rest": 10}, "states_at_the_fermi_level_per_eV_per_atom_of_its_element": {"Fe 3d": 0.44, "Ni 3d": 1.57, "Rh 4d": 0.71}}, "ground_state": {"method": "r²SCAN", "program": "our DFT code", "energy_above_hull_meV_per_atom": 98, "magnetic_order": "ferromagnetic"}, "notes_on_the_results": {"notes": ["Within 1.5 eV of the Fermi level the density of states, per eV and atom and averaged over about 0.1 eV, is highest (1.46) at +0.90 eV. Within 1.5 eV of the Fermi level it is lowest (0.50) at −0.15 eV.", "The remaining notes are on the crystal's structure and ground state.", "The crystal's relaxation moved far from the starting structure.", "The ground state leaves out spin–orbit coupling, which is strong on Rh, and can change or remove the moments, and with them the order and any gap."]}, "run_times": {"this_property": ["Our DFT code, r²SCAN single point with density of states (3 atoms, 13×13×13 k-mesh, 24×24×24 k-mesh for the density of states, spin-polarised): 29 s on 16 vCPUs (AMD EPYC)."]}}